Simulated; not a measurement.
{"formula": "NiRuAl2", "space_group": "P4/mmm", "property": "Mössbauer parameters", "of": {"nucleus": "99Ru"}, "method": {"name": "r²SCAN", "program": "dft", "known_error": "In our tests its isomer shifts missed 11 measured ones by 0.06 mm/s on average, of a range of 1.9."}, "notes": ["The parameters are for atoms at rest. Velocities are for the γ ray of 89.4 keV. The coupling is eQVzz, for the excited level's tabulated quadrupole moment Q of +231 mb (Stone, IAEA, INDC(NDS)-0833, 2021).", "The isomer shift is against Ru metal, from the density at the nucleus by a straight line that is fitted to the measured shifts of 11 sites. Four of those are complex ions, which we calculated in salts of our own choice. We haven't compared this nucleus's calculated couplings with measured ones."], "structure": {"cell": {"a": 2.978, "c": 5.678}, "sites": [["Ni", "1a", 0, 0, 0], ["Ru", "1b", 0, 0, 0.5], ["Al", "2h", 0.5, 0.5, 0.2501]], "relaxed_in": "r²SCAN", "starting_structure": "a calculated one from the Open Quantum Materials Database"}, "values": {"sites": {"Ru": {"isomer_shift_mm_per_s": -0.39, "quadrupole_coupling_mm_per_s": 0.25, "Vzz_1e21_V_per_m2": 3.25, "asymmetry": 0, "Vzz_axis": "along c (towards a neighbouring Ni)"}}}, "ground_state": {"method": "r²SCAN", "program": "dft", "energy_above_hull_meV_per_atom": 39, "magnetic_order": "none"}, "notes_on_the_results": {"notes": ["By Löwdin's projections, Ru's d orbitals hold 7.70 electrons, and dxy + dx²−y² − (dxz + dyz)/2 − dz² is −0.05, with z along the axis of Vzz. These counts move charge from anions to cations, so they compare only between sites with like neighbours, and to about 0.03 electron. A positive imbalance makes Vzz more positive, but uneven p orbitals, which aren't counted, often outweigh it.", "The remaining notes are on the crystal's structure and ground state.", "The crystal lies 39 meV per atom above another structure of this formula, one from OQMD in space group P4/mmm too but with its atoms arranged differently."]}, "run_times": {"this_property": ["r²SCAN single point with electric field gradients (4 atoms, 20,384 k-points): 9 s on 16 vCPUs (AMD EPYC).", "r²SCAN single point with electric field gradients (4 atoms, 7,220 k-points): 29 s on 4 vCPUs (Intel Xeon).", "r²SCAN single point (4 atoms, 3,872 k-points): 22 s on 4 vCPUs (Intel Xeon).", "Together these used 5.8 vCPU-minutes."]}}